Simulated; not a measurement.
{"formula": "Cs2NaFeCl6", "space_group": "Fm-3m", "property": "the optical frequencies, with the atoms that move in each", "method": {"name": "lattice dynamics at Γ, starting from the crystal as relaxed in vdW-DF2", "program": "VASP 6.6.1", "run_in": "vdW-DF2", "as_run": ["VASP calculated the vibrations at Γ from displacements in vdW-DF2, for the relaxed crystal, in its magnetic order and averaged over that order's domains."], "in_general": "The harmonic frequencies at the zone centre of the primitive cell are calculated in the ground state's own method and magnetic order, for a metal or an insulator. They leave out the longitudinal shift, anharmonicity and the rest of the zone, so they can't show that a crystal is stable. Against 15 or more crystals' measurements, r²SCAN's and HSE06's highest frequency was typically 2 or 3% off, more if soft. Our DFT code gives the force constants, or VASP the forces on displaced atoms, from which our own scripts take them. The scripts impose the crystal's symmetry and the acoustic sum rule, and find the modes."}, "notes": ["VASP calculated the vibrations at Γ from displacements in vdW-DF2, for the relaxed crystal, in its magnetic order and averaged over that order's domains."], "structure": {"cell": {"a": 10.55}, "sites": [["Cs", "8c", 0.25, 0.25, 0.25], ["Na", "4a", 0, 0, 0], ["Fe", "4b", 0.5, 0.5, 0.5], ["Cl", "24e", 0.2659, 0, 0]], "relaxed_in": "vdW-DF2", "starting_structure": "a measured one from the Crystallography Open Database"}, "values": {"lowest_optical_vibration_at_Γ_in_cm⁻¹": 52, "highest_vibration_at_Γ_without_the_longitudinal_shift_in_cm⁻¹": 261}, "notes_on_the_results": {"notes": ["Optical vibrations at Γ in cm⁻¹, each with the element that has the largest share of its kinetic energy: 52 (×3, 100% Cl), 53 (×3, 98% Cs), 69 (×3, 51% Cs), 102 (×3, 100% Cl), 119 (×3, 44% Na), 142 (×2, 100% Cl), 151 (×3, 98% Cl), 177 (×3, 46% Na), 213 (×3, 79% Cl), 261 (100% Cl). In a polar crystal these are the transverse frequencies.", "Each element's frequency in cm⁻¹, if one of its atoms moved in every primitive cell, all in step, with the other atoms held, as a root mean square over sites and directions: Cs 53, Na 145, Fe 158 and Cl 141. The root mean square of all the frequencies at Γ, with the three acoustic ones as zero, is 131 cm⁻¹."]}, "run_times": {"this_calculation": ["VASP, vdW-DF2 forces in one displaced cell for Γ phonons, 32 runs (20 atoms, spin-polarised): from 9.8 min (64 k-points) to 76 min (256 k-points) on 16 vCPUs, summing to 11 h."]}}